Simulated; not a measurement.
{"formula": "MgSc2SnO6", "space_group": "R3", "property": "elastic stiffness", "method": {"name": "r²SCAN, from the stresses under strains of about 1% with the atoms relaxed, at 0 K", "program": "dft", "known_error": "In our tests of r²SCAN on semiconductors and insulators without moments, the bulk modulus was typically 6% from the measured one (167 crystals), and the shear modulus 4%, mostly too high (57)."}, "notes": ["The constants are the independent ones, in Voigt's notation, with x along a and y in the plane of a and b.", "The first three moduli are a polycrystal's, as Hill's means of Reuss's and Voigt's bounds, and they give the sound speeds and the Debye temperature. The hydrostatic bulk modulus is a single crystal's, in the limit of zero pressure. The minimum conductivity is Cahill's estimate of what vibrations alone would carry in the same solid fully disordered, at high temperature, and isn't the crystal's.", "An elastically stable crystal can still have unstable vibrations.", "The values leave out spin–orbit coupling.", "The remaining notes are on the crystal's structure and ground state.", "The gap in r²SCAN is typically 20 to 30% too narrow, by our tests."], "values": {"bulk_modulus_GPa": 172, "shear_modulus_GPa": 83.7, "young_modulus_GPa": 216, "poisson_ratio": 0.29, "elastically_stable": true, "elastic_constants_GPa": {"C11": 306, "C12": 141, "C13": 103, "C33": 254, "C44": 83.9, "C14": 10.8, "C15": -1.8}, "density_g_per_cm3": 4.75, "hydrostatic_bulk_modulus_GPa": 170, "bulk_modulus_bounds_GPa": [170, 174], "shear_modulus_bounds_GPa": [82.9, 84.4], "universal_anisotropy_index": 0.11, "bulk_over_shear_modulus": 2.05, "young_moduli_along_x_y_z_GPa": [223, 223, 206], "linear_compressibilities_along_x_y_z_per_TPa": [1.63, 1.63, 2.61], "longitudinal_sound_speed_km_per_s": 7.72, "transverse_sound_speed_km_per_s": 4.2, "mean_sound_speed_km_per_s": 4.68, "debye_temperature_K": 618, "minimum_lattice_thermal_conductivity_W_per_m_K": 1.8}, "structure": {"cell": {"a": 5.295, "c": 14.203}, "sites": [["Mg", "3a", 0, 0, 0], ["Sc", "3a", 0, 0, 0.2128], ["Sc", "3a", 0, 0, 0.7119], ["Sn", "3a", 0, 0, 0.5037], ["O", "9b", 0.0024, 0.704, 0.6043], ["O", "9b", 0.009, 0.3074, 0.1055]], "relaxed_in": "r²SCAN", "starting_structure": "a calculated one from the Alexandria database"}, "ground_state": {"method": "r²SCAN", "program": "dft", "energy_above_hull_meV_per_atom": 41, "magnetic_order": "none"}, "run_times": {"this_property": ["r²SCAN relaxation in a fixed cell for the elastic constants, 4 runs (10 atoms, 196 k-points, 4 steps): 15 to 19 s each on 16 vCPUs (AMD EPYC), summing to 68 s."]}}